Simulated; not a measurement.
{"formula": "Sr2CaLaS4", "space_group": "P2/m", "property": "relaxed structure and formation energy", "method": {"name": "r²SCAN+rVV10", "program": "dft"}, "notes": ["A learned potential took the relaxation's first steps, and DFT finished it. No distortion of lower symmetry was looked for, except any that an order of spins or orbitals brings, so the crystal may be unstable against one.", "The hull is built from a list of measured and predicted phases of these elements, in the same method. Most of those were relaxed by a learned potential and then loosely by DFT, which in a few left the potential's cell as it was.", "The states at the Fermi level are averaged over about 0.1 eV.", "A label such as Sr1 counts that element's sites, in the structure's order.", "Our list of phases has no other structure of this formula, so none was compared."], "values": {"formation_energy_eV_per_atom": -2.435, "energy_above_hull_meV_per_atom": 47, "cohesive_energy_eV_per_atom": 5.26, "band_gap_eV": 0.0, "states_at_fermi_level_per_eV_per_atom": 0.25, "unenhanced_sommerfeld_coefficient_mJ_per_K2_per_mol_of_atoms": 0.58, "density_g_per_cm3": 3.93, "volume_Å3_per_atom": 25.49, "magnetic_order": "none", "dimensions_of_bonding": 3, "is_polar": false, "nearest_neighbours_Å": {"Ca–S": 2.89, "La–S": 2.92, "Sr–S": 2.96}, "neighbours": {"Sr1": "6 S (4 at 2.96 and 2 at 2.97 Å) [SrS₆ octahedron]", "Sr2": "6 S at 3.00 Å [SrS₆ octahedron]", "Ca": "6 S at 2.89 Å [CaS₆ octahedron]", "La": "6 S at 2.92 Å [LaS₆ octahedron]", "S1": "2 Ca at 2.89 Å, 1 La at 2.92 Å and 3 Sr (1 at 2.97 and 2 at 3.00 Å)", "S2": "1 Ca at 2.89 Å, 2 La at 2.92 Å and 3 Sr (2 at 2.96 and 1 at 3.00 Å)"}, "lowest_mixture_of_other_formulas": [{"formula": "SrS", "space_group": "Fm-3m", "share_of_atoms": 0.5, "formation_energy_eV_per_atom": -2.489, "structure_is_from": "the Materials Project"}, {"formula": "CaS", "space_group": "Fm-3m", "share_of_atoms": 0.25, "formation_energy_eV_per_atom": -2.485, "structure_is_from": "the Materials Project"}, {"formula": "LaS", "space_group": "Fm-3m", "share_of_atoms": 0.25, "formation_energy_eV_per_atom": -2.466, "structure_is_from": "the Materials Project"}], "energy_above_that_mixture_meV_per_atom": 47}, "structure": {"cell": {"a": 7.199, "b": 4.151, "c": 7.232, "beta": 109.34}, "sites": [["Sr", "1a", 0, 0, 0], ["Sr", "1e", 0.5, 0.5, 0], ["Ca", "1f", 0, 0.5, 0.5], ["La", "1g", 0.5, 0, 0.5], ["S", "2m", 0.2431, 0, 0.7383], ["S", "2n", 0.2484, 0.5, 0.2578]], "relaxed_in": "r²SCAN+rVV10", "before_relaxation": {"source": "a calculated one from the Alexandria database", "space_group": "P2/m", "cell": {"a": 7.239, "b": 4.179, "c": 7.274, "beta": 109.39}, "sites": [["Sr", "1a", 0, 0, 0], ["Sr", "1e", 0.5, 0.5, 0], ["Ca", "1f", 0, 0.5, 0.5], ["La", "1g", 0.5, 0, 0.5], ["S", "2m", 0.2438, 0, 0.7377], ["S", "2n", 0.2501, 0.5, 0.2593]]}}, "notes_on_the_results": {"notes": ["Through its 6 S, Sr1 shares edges with 6 Sr, 4 Ca and 2 La, and corners with 6 La. Through its 6 S, Sr2 shares edges with 6 Sr, 2 Ca and 4 La, and corners with 6 Ca. Through its 6 S, Ca shares edges with 6 Sr, 2 Ca and 4 La, and corners with 6 Sr. Through its 6 S, La shares edges with 6 Sr, 4 Ca and 2 La, and corners with 6 Sr.", "The formation energy is relative to fcc Sr (ferromagnetic in r²SCAN+rVV10, unlike the real metal; the moments lower that metal by about 8 meV per Sr atom), fcc Ca, double hcp La and orthorhombic S₈.", "No lower state came from starting with parallel or opposed spins."], "on_the_method": {"known_error": "On compounds with a large volume per atom in our tests, it missed measured formation enthalpies by 0.06 eV per atom and volumes by 1.7% on average. Its competing phases and elements may have used any of our builds. Put on one zero, their energies agreed within 0.13 meV per atom in nine of ten, but about one magnetic run in fifty ended in another state."}}, "run_times": {"relaxation_and_ground_state": ["The learned potential PET-MAD, first guess at the structure, which DFT may not use (8 atoms): 16 s on 4 vCPUs (AMD EPYC).", "r²SCAN+rVV10 single point, 4 runs (8 atoms): from 6 s (144 k-points, light settings) to 14 s (48 k-points, spin-polarised) on 4 vCPUs (AMD EPYC), summing to 46 s.", "r²SCAN+rVV10 single point, 8 runs: from 6 s (8 atoms, 144 k-points, spin-polarised, light settings) to 11 s (16 atoms, 100 k-points, spin-polarised, light settings) on 16 vCPUs (AMD EPYC), summing to 69 s.", "r²SCAN+rVV10 relaxation, 2 runs (8 atoms, 4 steps): 10 s (200 k-points) and 12 s (420 k-points) on 16 vCPUs (AMD EPYC).", "r²SCAN+rVV10 single point with band energies (8 atoms, 240 k-points, bands at 324 k-points): 9 s on 16 vCPUs (AMD EPYC).", "Together these used 31 vCPU-minutes."]}}